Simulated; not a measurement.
{"material": "amorphous SiO₂/largely crystalline HfO₂ with an oxide layer of 50% Ba and 50% Y", "family": "dipole layers between amorphous silica and largely crystalline hafnia", "design": {"dopant": "Y", "codopant": "Ba", "share": 50}, "added_cations_1e14_per_cm2": {"Ba": 3.63, "Y": 3.63}, "method": "Learned potentials made this structure. NEP89 quenched the two films, and PET-MAD relaxed them, and then, with every mass set to 25 u, melted the middle of the stack at 5000 K, held it at 3200 K for 4.5 ps, cooled it to 1400 K in 9 ps and then to 100 K, and relaxed it. r²SCAN at 500 eV (PAW, Γ point, dipole correction) then relaxed it for up to 12 steps, towards 0.12 eV/Å. Atoms tagged 0 stayed where the potentials put them, and those tagged 2 moved as one body. The undoped stacks' and crystalline oxides' values were calculated beforehand in the DFT code, with the same PAW files. A threshold shift is the vacuum step of a blank, which is the same stack with a layer of HfO₂, less this stack's.", "check_against_measurements": "This method missed its check: for six elements, differences between mean shifts were 0.32 V off, where 0.25 was allowed and predicting no change gives 0.44. That supports a large change's direction, and not its size. The other quantities are unchecked. No measured shift was compared for Ba. Measured with Y alone, in other stacks: −0.14 V for 0.1 nm of its oxide, and −0.22 V for 0.7 nm (Zheng et al., IEEE Transactions on Electron Devices, 2022).", "limits": "There is no silicon channel, gate metal or fixed charge, and the layer was put at the interface by hand. The potentials have no explicit long-range electrostatics. PET-MAD's energies favour large dipoles more than r²SCAN's do, so it probably exaggerates differences between layers. The slab's free faces can set its gap. The melt's height is fixed by an assumed volume for each oxide, which the added thickness mostly repeats.", "note": "This is one small glass. Its step scatters from glass to glass by 0.6 to 1.2 V, depending on the layer, so only the mean of many is a prediction. A state's shares are as the DFT code divides it among the atoms, and another division would give other shares.", "zero_of_the_shifts": "The blank only adds HfO₂ to HfO₂, which should shift nothing, yet its vacuum step lies 0.26 ± 0.05 V from that of the stack with no layer, for an unknown cause. So the zero of these shifts is unsure by about that much, and those from the blank were mostly more negative than the measured ones.", "threshold_shift_of_all_cells_V": {"mean": -1.091, "standard_error": 0.063, "cells": 128, "mean_from_the_stack_with_no_layer": -0.827}, "r2SCAN": {"vacuum_step_hafnia_less_silica_eV": -0.743, "slab_gap_eV": 3.893, "highest_filled_state_shares": {"O": 0.92, "Si": 0.04, "Hf": 0.01, "Y": 0.0, "Ba": 0.03}, "lowest_empty_state_shares": {"O": 0.39, "Si": 0.0, "Hf": 0.61, "Y": 0.0, "Ba": 0.0}, "threshold_shift_V": -0.264, "largest_force_left_eV_per_angstrom": 1.488, "dopants": {"Ba": {"effective_coordination_number": 4.98, "oxygen_bond_angstrom": 2.651, "share_of_its_oxygens_on_Si": 0.71, "share_of_its_oxygens_on_Hf": 0.33}, "Y": {"effective_coordination_number": 5.09, "oxygen_bond_angstrom": 2.256, "share_of_its_oxygens_on_Si": 0.5, "share_of_its_oxygens_on_Hf": 0.6}}, "Si_O_Si_bridges": 41, "oxygens_on_one_Si": 14, "O_O_bonds": 0}, "structure_from_the_learned_potentials": {"cell_angstrom": [10.5, 10.5, 29.0], "elements": "O Si O Si O O O O O O Si O Si O O O O Si O Si O O O Si O O Si O O O O Si Si Si O O Si O Si O O O O O O O Si Si Si O Si O Si Si O Si O O O O Si O Si Si O O O O O O Si O O Hf O O Hf Hf Hf Hf O Hf O O Hf O Hf Hf Hf Hf O Hf O O O Hf O O Hf Hf O O O O O O O O O O O Hf Hf O O O O O Hf O Hf Hf O Hf Hf O O O Hf O O O O O O O Hf O O O O O O O O Y O O Y O O O Ba Ba O Y Ba O Y O O Ba", "tags": "011100111010010010100100011001100000111000110001110100000111101111111011211212222112122221111221122112222122121211212221211211122221121111121211111111111111111111", "positions_angstrom": [[3.092, 1.121, 7.394], [2.668, 9.455, 10.457], [5.218, 6.348, 9.621], [8.142, 8.52, 10.454], [2.183, 6.984, 5.603], [3.866, 6.94, 7.643], [1.707, 2.132, 9.482], [2.446, 7.858, 10.407], [3.93, 1.934, 12.866], [9.058, 6.115, 8.312], [4.901, 0.996, 13.919], [5.565, 9.463, 7.236], [1.804, 0.98, 8.359], [0.413, 6.14, 10.352], [3.583, 2.873, 5.58], [0.832, 9.074, 6.241], [7.367, 4.074, 10.037], [8.568, 6.41, 6.802], [1.853, 10.08, 9.168], [7.041, 9.083, 7.797], [3.903, 4.361, 7.877], [9.538, 8.208, 9.64], [1.005, 6.893, 7.914], [4.42, 4.039, 6.363], [9.868, 6.897, 5.912], [7.366, 7.156, 10.994], [8.746, 4.312, 13.825], [9.535, 0.22, 5.233], [8.294, 2.97, 7.862], [10.474, 1.149, 11.523], [3.876, 10.262, 14.416], [8.001, 0.454, 5.766], [0.483, 0.132, 5.968], [3.167, 1.306, 5.789], [6.786, 10.088, 5.028], [8.024, 4.979, 6.179], [1.956, 6.38, 10.887], [5.748, 5.218, 11.844], [7.003, 4.214, 11.63], [7.524, 7.674, 7.043], [7.779, 2.079, 5.587], [0.487, 0.898, 7.415], [7.058, 9.102, 9.387], [0.018, 9.827, 13.723], [7.997, 10.326, 7.295], [5.934, 3.531, 6.569], [3.774, 6.914, 5.999], [8.381, 2.892, 9.493], [2.457, 2.619, 13.166], [5.382, 1.856, 15.151], [7.532, 3.424, 6.511], [2.009, 6.142, 12.441], [3.947, 5.738, 8.75], [5.308, 9.598, 5.639], [4.627, 8.132, 5.287], [0.841, 7.464, 6.39], [4.285, 0.281, 5.221], [8.257, 4.927, 12.382], [8.396, 9.416, 11.747], [9.907, 3.207, 10.051], [0.665, 2.447, 10.712], [4.343, 5.45, 5.535], [10.287, 6.857, 9.068], [5.779, 6.685, 11.116], [7.856, 1.524, 10.146], [4.134, 10.012, 10.47], [1.681, 3.113, 11.792], [2.849, 5.413, 9.891], [5.115, 7.658, 12.221], [1.712, 0.873, 5.156], [0.785, 0.235, 12.643], [6.591, 2.796, 12.22], [3.826, 3.086, 21.965], [4.701, 8.449, 14.026], [5.35, 1.324, 20.159], [9.026, 8.332, 23.92], [1.436, 8.482, 18.507], [10.323, 3.081, 23.548], [2.412, 8.334, 22.447], [5.075, 3.082, 23.55], [6.547, 10.082, 22.158], [6.634, 1.324, 18.619], [7.946, 10.191, 18.175], [9.076, 6.581, 21.962], [9.073, 9.91, 19.77], [9.026, 1.334, 23.92], [10.323, 6.581, 23.548], [10.324, 10.081, 23.549], [7.66, 1.332, 22.444], [1.492, 4.682, 18.479], [2.687, 8.381, 20.327], [4.092, 3.054, 19.87], [2.331, 6.6, 18.49], [9.075, 10.08, 21.963], [3.777, 8.335, 23.923], [6.49, 4.833, 18.652], [0.938, 8.418, 16.638], [3.777, 4.838, 23.924], [2.411, 4.835, 22.448], [3.946, 6.565, 19.77], [6.093, 8.094, 15.374], [0.968, 4.832, 23.97], [3.777, 1.335, 23.922], [9.027, 4.833, 23.921], [1.298, 6.584, 22.159], [10.19, 8.062, 19.395], [9.077, 3.082, 21.962], [6.22, 8.331, 23.968], [6.06, 0.183, 13.113], [6.548, 3.081, 22.159], [5.19, 4.849, 20.157], [5.074, 10.081, 23.549], [1.709, 1.277, 18.398], [7.864, 8.343, 20.368], [6.219, 1.331, 23.971], [7.715, 6.51, 18.252], [1.298, 3.082, 22.161], [1.298, 10.084, 22.16], [7.661, 4.832, 22.444], [8.158, 1.353, 20.213], [2.41, 1.333, 22.448], [8.917, 6.625, 19.836], [10.257, 5.089, 19.515], [7.66, 8.332, 22.445], [4.163, 10.024, 19.793], [2.675, 4.749, 20.302], [5.122, 8.228, 19.613], [3.826, 10.083, 21.964], [5.074, 6.581, 23.548], [6.547, 6.581, 22.157], [3.827, 6.585, 21.964], [7.832, 4.802, 20.316], [0.384, 10.438, 19.15], [0.969, 8.332, 23.972], [7.981, 3.148, 18.242], [2.776, 1.326, 20.266], [9.192, 3.243, 19.814], [5.401, 10.333, 18.103], [1.158, 4.829, 16.592], [0.969, 1.331, 23.972], [3.067, 7.654, 14.716], [6.219, 4.831, 23.97], [0.283, 2.744, 18.735], [1.3, 1.031, 16.507], [2.817, 3.083, 18.283], [6.282, 8.266, 17.669], [5.123, 6.16, 17.953], [5.488, 3.072, 18.232], [1.64, 5.782, 14.541], [7.639, 4.595, 14.96], [1.529, 1.335, 13.652], [2.595, 3.804, 14.22], [8.488, 7.584, 13.669], [5.175, 4.2, 15.269], [1.897, 9.912, 11.848], [1.781, 9.808, 15.284], [5.041, 1.672, 10.249], [9.06, 2.714, 13.64], [8.021, 1.116, 12.348], [10.047, 5.246, 14.191], [2.826, 9.992, 18.238], [10.034, 2.827, 16.057]]}, "structure_after_r2SCAN": {"cell_angstrom": [10.5, 10.5, 29.0], "elements": "O Si O Si O O O O O O Si O Si O O O O Si O Si O O O Si O O Si O O O O Si Si Si O O Si O Si O O O O O O O Si Si Si O Si O Si Si O Si O O O O Si O Si Si O O O O O O Si O O Hf O O Hf Hf Hf Hf O Hf O O Hf O Hf Hf Hf Hf O Hf O O O Hf O O Hf Hf O O O O O O O O O O O Hf Hf O O O O O Hf O Hf Hf O Hf Hf O O O Hf O O O O O O O Hf O O O O O O O O Y O O Y O O O Ba Ba O Y Ba O Y O O Ba", "tags": "011100111010010010100100011001100000111000110001110100000111101111111011211212222112122221111221122112222122121211212221211211122221121111121211111111111111111111", "positions_angstrom": [[3.092, 1.121, 7.394], [2.801, 9.467, 10.363], [5.38, 6.115, 9.475], [8.229, 8.449, 10.34], [2.183, 6.984, 5.603], [3.866, 6.94, 7.643], [1.845, 2.247, 9.325], [2.448, 7.901, 10.297], [4.16, 1.822, 12.372], [9.058, 6.115, 8.312], [5.068, 0.961, 13.576], [5.565, 9.463, 7.236], [1.804, 0.98, 8.359], [0.385, 6.194, 10.363], [3.583, 2.873, 5.58], [0.832, 9.074, 6.241], [7.62, 4.046, 10.155], [8.568, 6.41, 6.802], [1.809, 10.14, 9.233], [7.041, 9.083, 7.797], [3.903, 4.361, 7.877], [9.613, 8.289, 9.471], [1.005, 6.893, 7.914], [4.42, 4.039, 6.363], [9.868, 6.897, 5.912], [7.682, 6.911, 10.704], [8.967, 3.911, 14.082], [9.535, 0.22, 5.233], [8.294, 2.97, 7.862], [10.761, 1.194, 11.315], [4.247, 10.068, 13.968], [8.001, 0.454, 5.766], [0.483, 0.132, 5.968], [3.167, 1.306, 5.789], [6.786, 10.088, 5.028], [8.024, 4.979, 6.179], [1.933, 6.497, 10.908], [5.973, 5.161, 11.802], [7.185, 4.075, 11.73], [7.524, 7.674, 7.043], [7.779, 2.079, 5.587], [0.487, 0.898, 7.415], [7.067, 9.091, 9.39], [0.24, 10.011, 13.517], [7.997, 10.326, 7.295], [5.934, 3.531, 6.569], [3.774, 6.914, 5.999], [8.547, 2.889, 9.475], [2.842, 2.721, 12.772], [5.316, 1.908, 14.794], [7.532, 3.424, 6.511], [1.794, 6.521, 12.503], [3.947, 5.738, 8.75], [5.308, 9.598, 5.639], [4.627, 8.132, 5.287], [0.841, 7.464, 6.39], [4.285, 0.281, 5.221], [8.264, 4.705, 12.784], [8.484, 9.248, 11.684], [10.075, 3.288, 9.916], [0.852, 2.561, 10.562], [4.343, 5.45, 5.535], [10.299, 6.872, 9.032], [6.065, 6.532, 10.894], [8.12, 1.476, 10.094], [4.279, 9.937, 10.158], [1.872, 3.296, 11.563], [2.888, 5.51, 9.967], [5.459, 7.707, 11.776], [1.712, 0.873, 5.156], [1.09, 0.39, 12.488], [6.743, 2.618, 12.16], [5.074, 2.222, 21.164], [5.558, 8.459, 13.61], [6.57, 0.469, 19.411], [10.274, 7.468, 23.119], [2.636, 7.608, 17.718], [11.571, 2.217, 22.747], [3.66, 7.47, 21.646], [6.323, 2.218, 22.748], [7.795, 9.218, 21.357], [7.846, 0.482, 17.876], [9.202, 9.348, 17.379], [10.324, 5.717, 21.161], [10.319, 9.044, 18.988], [10.274, 0.47, 23.119], [11.571, 5.717, 22.747], [11.572, 9.217, 22.748], [8.908, 0.468, 21.643], [2.621, 3.768, 17.86], [3.862, 7.519, 19.492], [5.362, 2.236, 19.046], [3.52, 5.706, 17.635], [10.323, 9.217, 21.162], [5.025, 7.471, 23.122], [7.791, 3.999, 17.549], [1.839, 7.413, 15.831], [5.025, 3.974, 23.123], [3.659, 3.971, 21.647], [5.197, 5.698, 18.902], [7.14, 7.825, 14.664], [2.216, 3.968, 23.169], [5.025, 0.471, 23.121], [10.275, 3.969, 23.12], [2.546, 5.72, 21.358], [11.43, 7.179, 18.642], [10.325, 2.218, 21.16], [7.468, 7.467, 23.167], [6.306, 0.077, 12.916], [7.796, 2.217, 21.358], [6.418, 4.038, 19.141], [6.322, 9.217, 22.748], [2.928, 0.41, 17.599], [9.088, 7.488, 19.56], [7.467, 0.468, 23.17], [8.98, 5.719, 17.45], [2.546, 2.218, 21.36], [2.546, 9.22, 21.359], [8.909, 3.968, 21.643], [9.37, 0.474, 19.453], [3.658, 0.469, 21.647], [10.126, 5.754, 19.055], [11.493, 4.19, 18.979], [8.908, 7.468, 21.644], [5.349, 9.193, 18.993], [3.916, 3.912, 19.533], [6.317, 7.383, 18.83], [5.074, 9.219, 21.163], [6.322, 5.717, 22.747], [7.795, 5.717, 21.356], [5.075, 5.721, 21.163], [9.012, 3.944, 19.457], [1.644, 9.532, 18.396], [2.217, 7.468, 23.171], [9.241, 2.227, 17.465], [4.009, 0.448, 19.456], [10.373, 2.389, 19.097], [6.608, 9.507, 17.339], [1.899, 3.994, 16.095], [2.217, 0.467, 23.171], [4.106, 7.386, 14.312], [7.467, 3.967, 23.169], [1.514, 1.854, 18.11], [2.156, 0.116, 15.823], [4.012, 2.251, 17.494], [7.541, 7.5, 16.963], [6.329, 5.404, 17.041], [6.73, 2.169, 17.468], [1.872, 5.586, 14.576], [7.953, 3.81, 15.361], [1.868, 1.536, 13.362], [3.142, 3.969, 13.675], [9.347, 7.217, 13.237], [5.373, 4.354, 14.849], [2.201, 9.904, 11.855], [2.438, 9.04, 14.467], [5.362, 1.491, 9.929], [9.307, 2.395, 13.574], [8.236, 0.943, 12.271], [10.27, 4.836, 14.327], [4.02, 9.118, 17.396], [10.82, 1.88, 15.605]]}, "run_times": ["melt and quench of 2 cells with the learned potential PET-MAD, 64 runs (162 atoms): 2,029 to 4,530 s each on 4 vCPUs (AMD EPYC, Intel Xeon).", "r²SCAN relaxation, 128 runs (162 atoms): 105 to 1,453 s each on 16 vCPUs (AMD EPYC, Intel Xeon).", "HSE06 single point, 4 runs (162 atoms): 361 to 460 s each on 16 vCPUs (AMD EPYC)."]}